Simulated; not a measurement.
{"formula": "HgBeSe2", "space_group": "I-42d", "property": "infrared spectrum", "method": {"name": "r²SCAN, from the harmonic vibrations at Γ and the Born charges", "program": "dft", "known_error": "In our tests of r²SCAN on 200 measured infrared and Raman lines of 41 crystals, half of the frequencies were within 1.6% and nine in ten within 7%, soft ones worst, but no intensity was compared with a measurement."}, "notes": ["By symmetry, the optical modes are A1 + 3B1, seen in Raman spectra alone; 3B2 + 6E, seen in both Raman and infrared spectra; and 2A2, seen in neither.", "Only a few kinds of bond are examined in naming a mode's motion, so it may also stretch others.", "The lines are at their harmonic, transverse frequencies. Stability away from Γ wasn't calculated. Intensities are areas, averaged over directions and for a mole of the formula as it's written. A relative one has the largest as 100, and is null where symmetry forbids the line. Brackets give the direction of the field that is absorbed. Only the main shares of the kinetic energy are given.", "The values leave out spin–orbit coupling.", "The remaining notes are on the crystal's structure and ground state.", "The gap in r²SCAN is typically 20 to 30% too narrow, by our tests."], "values": {"infrared_active_lines": 9, "strongest_line_cm-1": 466, "its_intensity_km_per_mol": 781, "total_intensity_km_per_mol": 1525, "highest_polar_longitudinal_frequency_cm-1": 496, "lines": [{"frequency_cm-1": 37, "symmetry": "E (⊥ c)", "relative_intensity": 0, "raman_active": true, "kinetic_energy": "Hg 82%, Se 18%"}, {"frequency_cm-1": 49, "symmetry": "B1", "relative_intensity": null, "raman_active": true, "kinetic_energy": "Hg 92%"}, {"frequency_cm-1": 50, "symmetry": "B2 (∥ c)", "relative_intensity": 5, "raman_active": true, "kinetic_energy": "Se 53%, Hg 41%"}, {"frequency_cm-1": 99, "symmetry": "E (⊥ c)", "relative_intensity": 16, "raman_active": true, "kinetic_energy": "Se 57%, Hg 38%"}, {"frequency_cm-1": 167, "symmetry": "E (⊥ c)", "relative_intensity": 3, "raman_active": true, "kinetic_energy": "Se 86%"}, {"frequency_cm-1": 172, "symmetry": "A2", "relative_intensity": null, "raman_active": false, "kinetic_energy": "Se 100%"}, {"frequency_cm-1": 173, "symmetry": "E (⊥ c)", "relative_intensity": 4, "raman_active": true, "kinetic_energy": "Se 86%"}, {"frequency_cm-1": 176, "symmetry": "A1", "relative_intensity": null, "raman_active": true, "kinetic_energy": "Se 100%"}, {"frequency_cm-1": 177, "symmetry": "B2 (∥ c)", "relative_intensity": 4, "raman_active": true, "kinetic_energy": "Se 93%"}, {"frequency_cm-1": 186, "symmetry": "B1", "relative_intensity": null, "raman_active": true, "kinetic_energy": "Se 92%"}, {"frequency_cm-1": 200, "symmetry": "A2", "relative_intensity": null, "raman_active": false, "kinetic_energy": "Se 100%"}, {"frequency_cm-1": 419, "symmetry": "E (⊥ c)", "relative_intensity": 8, "raman_active": true, "kinetic_energy": "Be 93%", "motion": "stretches Be–Se"}, {"frequency_cm-1": 444, "symmetry": "B2 (∥ c)", "relative_intensity": 55, "raman_active": true, "kinetic_energy": "Be 89%", "motion": "stretches Be–Se"}, {"frequency_cm-1": 466, "symmetry": "E (⊥ c)", "relative_intensity": 100, "raman_active": true, "kinetic_energy": "Be 96%", "motion": "stretches Be–Se"}, {"frequency_cm-1": 483, "symmetry": "B1", "relative_intensity": null, "raman_active": true, "kinetic_energy": "Be 98%", "motion": "stretches Be–Se"}]}, "structure": {"cell": {"a": 5.743, "c": 10.849}, "sites": [["Hg", "4a", 0, 0, 0], ["Be", "4b", 0, 0, 0.5], ["Se", "8d", 0.3128, 0.25, 0.125]], "relaxed_in": "r²SCAN", "starting_structure": "a calculated one from the Alexandria database"}, "ground_state": {"method": "r²SCAN", "program": "dft", "energy_above_hull_meV_per_atom": 30, "magnetic_order": "none"}, "notes_on_the_results": {"notes": ["The Born charges, as means over directions and each element's atoms, are 2.68 for Hg, 1.77 for Be and −2.22 for Se."]}, "run_times": {"this_property": ["r²SCAN DFPT Γ-point phonons, permittivity and Born charges with their ground state (8 atoms, 147 k-points, further k-points of its own for the field's response): 46 s on 16 vCPUs (AMD EPYC)."]}}